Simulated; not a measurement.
{"formula": "Co2Te3O8", "space_group": "C2/c", "property": "altermagnetism and spin splitting", "method": {"name": "r²SCAN+U (U = 2.3 eV on Co)", "program": "dft", "known_error": "Its classing of a given order agreed with a second analysis for all 137 antiferromagnets in our tests, so it is as sure as the calculated order and structure."}, "notes": ["The values leave out spin–orbit coupling.", "The remaining notes are on the crystal's structure and ground state.", "In our tests on oxides, the gap in r²SCAN with a U missed measured ones by 0.5 eV on average, and was about as often too wide as too narrow.", "r²SCAN+U can choose the wrong magnetic order, or give one to a crystal that really has none."], "values": {"is_altermagnet": false, "largest_spin_moment_within_a_sphere_μB": 2.59, "best_other_order_less_best_altermagnet_meV_per_magnetic_atom": -5.0}, "structure": {"cell": {"a": 12.778, "b": 5.213, "c": 11.626, "beta": 98.92}, "sites": [["Co", "8f", 0.2288, 0.2006, 0.3514], ["Te", "4e", 0, 0.8488, 0.25], ["Te", "8f", 0.1359, 0.1945, 0.0552], ["O", "8f", 0.0793, 0.0737, 0.3559], ["O", "8f", 0.1138, 0.1198, 0.6393], ["O", "8f", 0.1976, 0.3694, 0.1909], ["O", "8f", 0.239, 0.4898, 0.9713]], "relaxed_in": "r²SCAN+U (U = 2.3 eV on Co)", "starting_structure": "a calculated one from the Materials Project"}, "ground_state": {"method": "r²SCAN+U", "program": "dft", "energy_above_hull_meV_per_atom": 0, "magnetic_order": "antiferromagnetic"}, "notes_on_the_results": {"notes": ["In the calculated order, spins are opposed in all of the Co–Co pairs at 3.45 Å and in all at 3.61 Å. The real crystal's pattern can be another.", "It isn't an altermagnet, since a translation takes one spin's atoms to the other's, which makes the two spins' bands the same at every k-point. Of the orders that were searched, the best altermagnet lies 5 meV per Co higher. That compares the best order of each sort on the structure and k-points of the search's rougher runs, and so leaves out what each gains by relaxing."]}}